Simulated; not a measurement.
{"formula": "Sr2Pt", "space_group": "Pnnm", "property": "orbital make-up of the electronic states", "method": {"name": "r²SCAN, with Löwdin's projections of the states", "program": "our DFT code", "known_error": "In our tests on 61 crystals, our DFT code and VASP agreed within 0.05 eV on a centre and 1 point on a share nine times in ten, but another choice of orbitals often changes a share by 10 to 60% of itself, and typically moves a centre by 0.1 eV, or by 0.3 for an early metal's d and 0.7 for a metal's p."}, "notes": ["Our DFT code projects the states on free atoms' orbitals, made orthogonal by Löwdin's method, and our own script averages over energy, so counts and shares are approximate.", "A shell's centre is the mean energy of the middle 80% of its filled states, over all its element's atoms, and its marks are the means around their 10% and 90% points. Its count includes its share of the bonds, so a formally empty shell has one too.", "Energies are from the Fermi level, and states are counted down to −12 eV. A shell may have gaps between its marks, so its centre is a mean and needn't be a level. Weight in a distant band can pull a mark far out, and the centre too.", "Densities of states are of both spins, and are converged to about 5%, except beside narrow peaks and in dips. Those at the Fermi level are averaged over about 0.1 eV, so beside a steep edge they take in its tail.", "The rest of the states lies in shells that aren't named, such as most elements' outer s, or in no orbital, as between the atoms. Most metals' empty p shells aren't projected on, so their neighbours' counts and shares take in part of that weight.", "The empty d shell of Sr is projected on for the shares, and not for the counts.", "The d shell of Sr is wide enough to take in part of the neighbours' states, so its weight at the Fermi level can be too high.", "These states are calculated without spin–orbit coupling, which would split Pt 5d."], "values": {"filled_shells": {"Pt 5d": {"electrons_per_atom": 9.6, "centre_eV": -2.73, "lower_mark_eV": -3.0, "upper_mark_eV": -2.5}}, "states_at_the_fermi_level_per_eV_per_atom": 0.26, "mean_states_per_eV_per_atom_in_ranges_from_the_fermi_level": {"−1.5 to 0 eV": 0.44, "−0.3 to 0 eV": 0.24, "0 to 0.3 eV": 0.37, "0 to 1.5 eV": 0.69}, "shares_at_the_fermi_level_percent": {"Sr 4d": 60, "Pt 5d": 5, "the rest": 36}, "states_at_the_fermi_level_per_eV_per_atom_of_its_element": {"Sr 4d": 0.23, "Pt 5d": 0.036}}, "structure": {"cell": {"a": 7.066, "b": 7.149, "c": 4.477}, "sites": [["Sr", "4g", 0.2764, 0.3221, 0], ["Pt", "2a", 0, 0, 0]], "relaxed_in": "r²SCAN", "starting_structure": "a calculated one from the Alexandria database"}, "ground_state": {"method": "r²SCAN", "program": "our DFT code", "energy_above_hull_meV_per_atom": 12, "magnetic_order": "none"}, "notes_on_the_results": {"notes": ["Within 1.5 eV of the Fermi level the density of states, per eV and atom and averaged over about 0.1 eV, is highest (1.19) at +1.45 eV. Within 1.5 eV of the Fermi level it is lowest (0.046) at the lower end of that range.", "The remaining notes are on the crystal's structure and ground state.", "The crystal lies 12 meV per atom above another structure of this formula, one from Alexandria in space group Fm-3m."]}, "run_times": {"this_property": ["Our DFT code, r²SCAN single point with density of states, 2 runs (6 atoms, 200 k-points, 1,350-point k-mesh for the density of states): 17 to 18 s each on 16 vCPUs (AMD EPYC).", "Of these, the runs added for the analysis of the shells (methods run: r²SCAN) used 4.5 vCPU-minutes.", "Of these, the runs added for the analysis of the Fermi level (methods run: r²SCAN) used 4.8 vCPU-minutes.", "A calculation may also rest on runs that weren't added for it."]}}